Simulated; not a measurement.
{"formula": "Ba(OH)I·4H2O", "space_group": "P-1", "property": "dielectric response", "method": {"name": "r²SCAN perturbation theory for the field, and r²SCAN+rVV10 finite displacements for the vibrations, at 0 K", "program": "dft"}, "notes": ["Any group that turns in the real crystal, and would add to the static permittivity, is held here in one orientation.", "The indices and the reflectance, at normal incidence, hold well below the gap and above the vibrations, and the polarisability is by Clausius and Mossotti's relation. A single permittivity is a mean over directions, and the single index and the reflectance follow from the mean electronic permittivity. The principal indices are listed lowest first, and the birefringence is their spread.", "Tensors have x along a and y in the plane of a and b, and a Born tensor is that of the atom at its site's listed position, with a row for each direction of the field. An element's sites are numbered in the structure's order.", "The listed frequencies are harmonic, at Γ and transverse, with each degenerate set given once. Stability away from Γ wasn't calculated.", "The values leave out spin–orbit coupling.", "The remaining notes are on the crystal's structure and ground state.", "The gap in r²SCAN+rVV10 is typically 20 to 30% too narrow, by our tests.", "With spin–orbit coupling a gap in r²SCAN+rVV10 is usually too narrow, so it needn't be nearer the real one than the gap without."], "caution": "Some of these results are doubtful; see the notes after them.", "values": {"static_permittivity": 7.72, "electronic_permittivity": 2.69, "ionic_permittivity": 5.03, "refractive_index": 1.64, "principal_refractive_indices": [1.626, 1.644, 1.647], "birefringence": 0.021, "reflectance_below_the_gap": 0.059, "electronic_polarisability_Å3_per_formula_unit": 16.4, "static_permittivity_tensor": [[8.09, -0.6, -0.14], [-0.6, 4.84, 0.12], [-0.14, 0.12, 10.2]], "electronic_permittivity_tensor": [[2.67, -0.03, 0.01], [-0.03, 2.68, 0], [0.01, 0, 2.71]], "born_charges_e": [{"site": "Ba", "mean": 2.61, "tensor": [[2.5, -0.01, 0.01], [-0.01, 2.85, 0], [0, 0, 2.5]]}, {"site": "O1", "mean": -1.31, "tensor": [[-1.3, 0.02, -0.08], [-0.01, -1.04, -0.02], [-0.11, -0.11, -1.58]]}, {"site": "O2", "mean": -1.34, "tensor": [[-1.54, -0.04, 0.24], [-0.04, -1.03, 0], [0.29, 0.06, -1.45]]}, {"site": "O3", "mean": -1.37, "tensor": [[-1.45, 0.2, -0.21], [0.09, -1.0, 0.11], [-0.2, 0.18, -1.65]]}, {"site": "O4", "mean": -1.26, "tensor": [[-1.4, -0.15, 0.03], [-0.07, -1.12, 0.06], [-0.04, 0.01, -1.26]]}, {"site": "O5", "mean": -1.62, "tensor": [[-2.06, 0.08, -0.09], [0.03, -0.88, 0.04], [-0.06, 0, -1.93]]}, {"site": "H1", "mean": 0.49, "tensor": [[0.4, -0.02, -0.2], [0.04, 0.52, 0.24], [-0.18, 0.27, 0.55]]}, {"site": "H2", "mean": 0.51, "tensor": [[0.59, -0.4, 0.14], [-0.36, 0.6, -0.21], [0.13, -0.23, 0.34]]}, {"site": "H3", "mean": 0.49, "tensor": [[0.28, 0.15, 0], [0.2, 0.51, -0.17], [-0.03, -0.24, 0.67]]}, {"site": "H4", "mean": 0.76, "tensor": [[0.82, -0.02, 0.65], [-0.03, 0.26, -0.06], [0.65, -0.06, 1.19]]}, {"site": "H5", "mean": 0.81, "tensor": [[1.59, -0.03, -0.58], [-0.04, 0.22, 0.04], [-0.58, 0.05, 0.61]]}, {"site": "H6", "mean": 0.79, "tensor": [[0.53, 0, 0.56], [0, 0.25, -0.03], [0.51, -0.03, 1.58]]}, {"site": "H7", "mean": 0.69, "tensor": [[0.99, 0, -0.58], [-0.01, 0.29, -0.02], [-0.52, -0.05, 0.78]]}, {"site": "H8", "mean": 0.34, "tensor": [[0.49, -0.16, -0.05], [-0.18, 0.25, 0.08], [-0.06, 0.07, 0.3]]}, {"site": "H9", "mean": 0.52, "tensor": [[0.59, 0.31, 0.18], [0.28, 0.6, -0.02], [0.23, 0.08, 0.38]]}, {"site": "I", "mean": -1.12, "tensor": [[-1.03, 0.07, -0.03], [0.1, -1.28, -0.01], [-0.02, -0.01, -1.05]]}], "infrared_active_frequencies_cm-1": [40, 48, 85, 105, 141, 161, 167, 176, 188, 195, 201, 206, 212, 244, 262, 299, 344, 355, 465, 480, 523, 569, 592, 624, 670, 687, 770, 833, 888, 911, 1023, 1113, 1647, 1667, 1681, 1702, 2680, 2742, 2973, 3188, 3541, 3588, 3624, 3635, 3696], "permittivity_that_each_adds": [1.37, 0.94, 0.55, 0.32, 0.07, 0.12, 0.03, 0.01, 0.06, 0.06, 0.07, 0.07, 0.09, 0.01, 0.02, 0.11, 0.09, 0.18, 0.26, 0.16, 0.01, 0.04, 0.02, 0.01, 0.04, 0.04, 0.02, 0.02, 0.04, 0.03, 0.02, 0.0, 0.0, 0.0, 0.0, 0.0, 0.04, 0.05, 0.02, 0.02, 0.01, 0.0, 0.0, 0.01, 0.0], "other_optical_frequencies_cm-1": [46, 53, 56, 69, 82, 87, 100, 128, 148, 167, 173, 182, 193, 198, 206, 216, 223, 264, 299, 348, 358, 471, 482, 528, 543, 556, 600, 671, 689, 759, 836, 886, 917, 1021, 1109, 1650, 1666, 1690, 1703, 2674, 2742, 2965, 3189, 3542, 3590, 3625, 3641, 3697], "highest_polar_longitudinal_frequency_cm-1": 3699}, "structure": {"cell": {"a": 6.23, "b": 8.002, "c": 8.017, "alpha": 90.59, "beta": 107.17, "gamma": 90.56}, "sites": [["Ba", "2i", 0.1742, 0.0402, 0.2804], ["O", "2i", 0.159, 0.8455, 0.571], ["O", "2i", 0.1859, 0.8377, 0.9948], ["O", "2i", 0.2118, 0.1741, 0.8356], ["O", "2i", 0.4423, 0.1636, 0.603], ["O", "2i", 0.4921, 0.1821, 0.1502], ["H", "2i", 0.1297, 0.7301, 0.5309], ["H", "2i", 0.1476, 0.2856, 0.8231], ["H", "2i", 0.1609, 0.7239, 0.0264], ["H", "2i", 0.297, 0.8395, 0.6757], ["H", "2i", 0.3156, 0.8293, 0.9426], ["H", "2i", 0.3226, 0.1723, 0.9574], ["H", "2i", 0.3596, 0.1678, 0.6916], ["H", "2i", 0.4712, 0.2998, 0.1698], ["H", "2i", 0.5035, 0.276, 0.6033], ["I", "2i", 0.1667, 0.4978, 0.2855]], "relaxed_in": "r²SCAN+rVV10", "starting_structure": "a measured one from the Crystallography Open Database"}, "ground_state": {"method": "r²SCAN+rVV10", "program": "dft", "energy_above_hull_meV_per_atom": 0, "magnetic_order": "none"}, "notes_on_the_results": {"notes": ["Light that passes straight through the layers has indices of 1.632 and 1.646, which differ by 0.015.", "For a field straight across the layers the static permittivity is 4.84. Of the 5.03 that the ions add to the mean permittivity, 1.37 comes from the vibration at 40 cm⁻¹ (kinetic energy 63% I, 24% Ba and 11% O), 0.94 from that at 48 cm⁻¹ (61% I and 28% Ba) and 0.55 from that at 85 cm⁻¹ (53% I and 42% Ba). The polar vibrations' mean frequency, weighted by what each adds and taken over inverse squares, is 60 cm⁻¹.", "The lowest optical vibration's kinetic energy is 63% I, 24% Ba and 11% O, and the highest one's 94% H.", "A proton lies in a short hydrogen bond, which harmonic vibrations describe poorly.", "The structure's symmetry forbids piezoelectricity."], "on_the_method": {"known_error": "In our tests against measurements, in r²SCAN, electronic permittivities of main-group and closed-shell compounds were typically 4% too high (65 crystals), and static ones under 20 were 4% off (85, mostly measured at room temperature), but no tested crystal was molecular or hydrogen-bonded."}}, "run_times": {"this_property": ["r²SCAN+rVV10 finite-difference Γ-point phonons with their ground state (32 atoms, 24 k-points): 4.9 min on 16 vCPUs (AMD EPYC).", "r²SCAN DFPT permittivity and Born charges with their ground state (32 atoms, 24 k-points, further k-points of its own for the field's response): 29 s on 16 vCPUs (AMD EPYC).", "Together these used 87 vCPU-minutes."]}}